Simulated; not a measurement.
{"formula": "MgCuAu4Al2", "space_group": "R-3m", "property": "Mössbauer parameters", "of": {"nucleus": "197Au"}, "method": {"name": "r²SCAN", "program": "dft", "known_error": "Those of linear gold(I) were 11 to 38% too small, and those of square-planar gold(III) up to 1.9 mm/s off, most of all where the measured one is near zero."}, "notes": ["Spin–orbit coupling is left out, which can move the gradients at and beside Au. In our tests it moved some heavy elements' by next to nothing, and Bi's in Bi₂Se₃ by over half.", "The line was fitted to shifts from −1.47 to +2.45 mm/s, so one outside that range may be further off."], "values": {"sites": {"Au1": {"isomer_shift_mm_per_s": null, "quadrupole_splitting_mm_per_s": 0.48, "Vzz_1e21_V_per_m2": 4.49, "asymmetry": 0, "Vzz_axis": "along c (along its bonds to Al and Mg)"}, "Au2": {"isomer_shift_mm_per_s": null, "quadrupole_splitting_mm_per_s": -0.41, "Vzz_1e21_V_per_m2": -3.89, "asymmetry": 0, "Vzz_axis": "along c (along its bonds to Al and Cu)"}}}, "structure": {"cell": {"a": 4.475, "c": 21.945}, "sites": [["Mg", "3a", 0, 0, 0], ["Cu", "3b", 0, 0, 0.5], ["Au", "6c", 0, 0, 0.1263], ["Au", "6c", 0, 0, 0.3774], ["Al", "6c", 0, 0, 0.2483]], "relaxed_in": "r²SCAN", "starting_structure": "a calculated one from the Alexandria database"}, "ground_state": {"method": "r²SCAN", "program": "dft", "energy_above_hull_meV_per_atom": 38, "magnetic_order": "none"}, "notes_on_the_results": {"notes": ["The parameters are for atoms at rest. Velocities are for the γ ray of 77.3 keV. The splitting has the sign of eQVzz, for the ground level's tabulated quadrupole moment Q of +547 mb (Stone, IAEA, INDC(NDS)-0833, 2021). A site's number counts its element's sites in the structure's order.", "At Au1 the isomer shift comes out as +2.35 mm/s.", "At Au2 the isomer shift comes out as +3.33 mm/s.", "By Löwdin's projections in the DFT code, Au1's d orbitals hold 9.68 electrons, and dxy + dx²−y² − (dxz + dyz)/2 − dz² is 0.00, with z along the axis of Vzz; Au2's d orbitals hold 9.70 electrons, and dxy + dx²−y² − (dxz + dyz)/2 − dz² is 0.00, with z along the axis of Vzz. These counts move charge from anions to cations, so they compare only between sites with like neighbours, and to about 0.03 electron. A positive imbalance makes Vzz more positive, but uneven p orbitals, which aren't counted, often outweigh it.", "The isomer shift is against a source in Pt, from the density at the nucleus by a straight line that is fitted to the measured shifts of 12 sites. It misses those by nearly a fifth of their range, so the shift isn't given as a value."]}, "run_times": {"this_property": ["r²SCAN single point with electric field gradients (8 atoms, 2,916 k-points): 2.0 min on 4 vCPUs (Intel Xeon).", "r²SCAN single point with electric field gradients on a coarser k-mesh as a check (8 atoms, 1,372 k-points): 46 s on 4 vCPUs (Intel Xeon).", "r²SCAN single point (8 atoms, 864 k-points): 17 s on 4 vCPUs (AMD EPYC).", "Together these used 12 vCPU-minutes."]}}